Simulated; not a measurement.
{"formula": "Fe2Ge", "space_group": "P-3m1", "property": "relaxed structure and formation energy", "method": {"name": "r²SCAN", "program": "dft", "known_error": "On magnetic metals in our tests, it missed measured formation enthalpies by 0.08 eV per atom and volumes by 2% on average. Its competing phases and elements may have used one too. Put on one zero, their energies agreed within 0.13 meV per atom in nine of ten, but about one magnetic run in fifty ended in another state."}, "notes": ["A learned potential took the relaxation's first steps, and DFT finished it. No distortion of lower symmetry was looked for, except any that an order of spins or orbitals brings, so the crystal may be unstable against one.", "The hull is built from a list of measured and predicted phases of these elements, in the same method. Most of those were relaxed by a learned potential and then loosely by DFT, which in a few left the potential's cell as it was.", "In our tests the cohesive energies of 22 transition metals missed by 0.4 eV per atom on average, and a compound carries its elements' errors in proportion.", "The states at the Fermi level are averaged over about 0.1 eV.", "A label such as Fe1 counts that element's sites, in the structure's order.", "The formation energy is relative to ferromagnetic bcc Fe and diamond Ge.", "r²SCAN puts the magnetic metals Cr, Fe and Co too low in energy beside many of their compounds, so one that has been made can seem unstable, most of all where that element is among its competing phases. In our tests, the formation energies of CoSb, Co₂P, Zr₂Co, HfCo₂, FeGe, FeSi and Cr₃Si lay about 0.1 to 0.2 eV per atom above measured ones, but those of Pt's alloys with Cr or Fe (CrPt₃, FePt, FePt₃ and Fe₃Pt) lay about as far below.", "r²SCAN can give a metal moments that are too large, or that the real one lacks, and can choose the wrong order."], "values": {"formation_energy_eV_per_atom": 0.039, "energy_above_hull_meV_per_atom": 107, "cohesive_energy_eV_per_atom": 4.36, "band_gap_eV": 0.0, "states_at_fermi_level_per_eV_per_atom": 0.6, "unenhanced_sommerfeld_coefficient_mJ_per_K2_per_mol_of_atoms": 1.41, "density_g_per_cm3": 8.29, "volume_Å3_per_atom": 12.31, "magnetic_order": "ferromagnetic", "kind_of_order_is_decided_in_this_method": true, "net_moment_μB_per_formula_unit": 4.63, "dimensions_of_bonding": 3, "is_polar": false, "nearest_neighbours_Å": {"Fe–Ge": 2.41, "Fe–Fe": 2.53}, "neighbours": {"Fe1": "8 Fe (2 at 2.53 and 6 at 2.58 Å) and 6 Ge at 2.78 Å", "Fe2": "8 Fe (2 at 2.53 and 6 at 2.81 Å) and 6 Ge at 2.60 Å", "Fe3": "5 Ge (3 at 2.41, 1 at 2.48 and 1 at 2.58 Å) and 6 Fe (3 at 2.58 and 3 at 2.81 Å)", "Ge": "11 Fe at 2.41 to 2.78 Å"}, "shortest_distances_of_other_pairs_Å": {"Ge–Ge": 3.2}, "lowest_mixture_of_other_formulas": [{"formula": "Fe3Ge", "space_group": "Pm-3m", "share_of_atoms": 0.889, "formation_energy_eV_per_atom": -0.075, "structure_is_from": "the Materials Project"}, {"formula": "Ge", "share_of_atoms": 0.111}], "energy_above_that_mixture_meV_per_atom": 107}, "structure": {"cell": {"a": 4.109, "c": 5.051}, "sites": [["Fe", "1a", 0, 0, 0], ["Fe", "1b", 0, 0, 0.5], ["Fe", "2d", "1/3", "2/3", 0.2033], ["Ge", "2d", "1/3", "2/3", 0.7131]], "relaxed_in": "r²SCAN", "before_relaxation": {"source": "a calculated one from the Alexandria database", "space_group": "P-3m1", "cell": {"a": 4.04, "c": 4.987}, "sites": [["Fe", "1a", 0, 0, 0], ["Fe", "1b", 0, 0, 0.5], ["Fe", "2d", "1/3", "2/3", 0.1815], ["Ge", "2d", "1/3", "2/3", 0.6923]]}}, "notes_on_the_results": {"notes": ["Another structure of this formula, one built by analogy with a form of Ni₂Ge, in space group Pnma, lies 25 meV per atom below the crystal. That structure has a formation energy of 0.015 eV per atom and 12.8 Å³ per atom, and is listed with 12 atoms in its primitive cell. On its own mesh of k-points, that structure's gap is zero in r²SCAN.", "Another structure of this formula, one from the Materials Project in space group Cmcm, lies 21 meV per atom above the crystal.", "The relaxed crystal is itself among the listed phases, one built by analogy."]}, "run_times": {"relaxation_and_ground_state": ["The learned potential PET-OMat, first guess at the structure, which DFT may not use (6 atoms): 9 s on 4 vCPUs (Intel Xeon).", "r²SCAN single point, 15 runs: from 7 s (6 atoms, 144 k-points, spin-polarised) to 36 s (12 atoms, 400 k-points, spin-polarised, light settings) on 4 vCPUs, summing to 4.5 min.", "r²SCAN single point, 7 runs (spin-polarised): from 12 s (12 atoms, 400 k-points, light settings) to 44 s (24 atoms, 280 k-points) on 16 vCPUs (AMD EPYC), summing to 2.3 min.", "r²SCAN relaxation, 6 runs (spin-polarised): from 11 s (6 atoms, 486 k-points, 7 steps) to 1.7 min (24 atoms, 144 k-points, 14 steps) on 16 vCPUs, summing to 3.3 min.", "r²SCAN single point, 2 runs (6 atoms, spin-polarised, light settings): 25 s (486 k-points) and 36 s (800 k-points) on 4 vCPUs (AMD EPYC).", "r²SCAN single point with band energies (6 atoms, 1,152 k-points, bands at 330 k-points, spin-polarised): 18 s on 16 vCPUs (AMD EPYC).", "Together these used 1.9 vCPU-hours."]}}